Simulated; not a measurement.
{"formula": "YCu3Ga4", "space_group": "P4/mmm", "property": "orbital make-up of the electronic states", "method": {"name": "r²SCAN, with Löwdin's projections of the states", "program": "our DFT code", "known_error": "In our tests on 61 crystals, our DFT code and VASP agreed within 0.05 eV on a centre and 1 point on a share nine times in ten, but another choice of orbitals often changes a share by 10 to 60% of itself, and typically moves a centre by 0.1 eV, or by 0.3 for an early metal's d and 0.7 for a metal's p."}, "notes": ["Our DFT code projects the states on free atoms' orbitals, made orthogonal by Löwdin's method, and our own script averages over energy, so counts and shares are approximate.", "A shell's centre is the mean energy of the middle 80% of its filled states, over all its element's atoms, and its marks are the means around their 10% and 90% points. Its count includes its share of the bonds, so a formally empty shell has one too.", "Energies are from the Fermi level, and states are counted down to −12 eV, or −17 for Y 4d, Ga 4s and Ga 4p. A shell may have gaps between its marks, so its centre is a mean and needn't be a level. Weight in a distant band can pull a mark far out, and the centre too.", "Densities of states are of both spins, and are converged to about 5%, except beside narrow peaks and in dips. Those at the Fermi level are averaged over about 0.1 eV, so beside a steep edge they take in its tail.", "The rest of the states lies in shells that aren't named, such as most elements' outer s, or in no orbital, as between the atoms. Most metals' empty p shells aren't projected on, so their neighbours' counts and shares take in part of that weight.", "The d shell of Y is wide enough to take in part of the neighbours' states, so its weight in the filled states and at the Fermi level can be too high."], "structure": {"cell": {"a": 4.039, "c": 8.035}, "sites": [["Y", "1a", 0, 0, 0], ["Cu", "1b", 0, 0, 0.5], ["Cu", "2h", 0.5, 0.5, 0.1465], ["Ga", "4i", 0, 0.5, 0.3217]], "relaxed_in": "r²SCAN", "starting_structure": "a calculated one from the Alexandria database"}, "values": {"filled_shells": {"Y 4d": {"electrons_per_atom": 2.1, "centre_eV": -2.35, "lower_mark_eV": -6.2, "upper_mark_eV": -0.3}, "Cu 3d": {"electrons_per_atom": 9.7, "centre_eV": -3.64, "lower_mark_eV": -4.6, "upper_mark_eV": -2.6}, "Ga 4s": {"electrons_per_atom": 1.2, "centre_eV": -6.59, "lower_mark_eV": -9.9, "upper_mark_eV": -1.8}, "Ga 4p": {"electrons_per_atom": 2.3, "centre_eV": -3.59, "lower_mark_eV": -8.2, "upper_mark_eV": -0.6}}, "states_at_the_fermi_level_per_eV_per_atom": 0.37, "mean_states_per_eV_per_atom_in_ranges_from_the_fermi_level": {"−1.5 to 0 eV": 0.42, "−0.3 to 0 eV": 0.37, "0 to 0.3 eV": 0.37, "0 to 1.5 eV": 0.27}, "shares_at_the_fermi_level_percent": {"Ga 4p": 47, "Y 4d": 24, "Cu 3d": 10, "Ga 4s": 6, "the rest": 12}, "states_at_the_fermi_level_per_eV_per_atom_of_its_element": {"Y 4d": 0.72, "Cu 3d": 0.1, "Ga 4s": 0.044, "Ga 4p": 0.34}}, "ground_state": {"method": "r²SCAN", "program": "our DFT code", "energy_above_hull_meV_per_atom": 77, "magnetic_order": "none"}, "notes_on_the_results": {"notes": ["Within 1.5 eV of the Fermi level the density of states, per eV and atom and averaged over about 0.1 eV, is highest (0.48) at the lower end of that range. Within 1.5 eV of the Fermi level it is lowest (0.18) at +1.45 eV."]}, "run_times": {"this_property": ["Our DFT code, r²SCAN single point with density of states (8 atoms, 405 k-points, 2,048-point k-mesh for the density of states): 44 s on 4 vCPUs (AMD EPYC)."]}}